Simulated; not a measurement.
{"formula": "LaIr2Sn2", "space_group": "I4/mmm", "property": "Mössbauer parameters", "of": {"nucleus": "193Ir"}, "method": {"name": "r²SCAN", "program": "dft", "known_error": "These runs use's own PAW data, which differ from the ground state's."}, "notes": ["Spin–orbit coupling is left out, which can move the gradients at and beside Ir and Sn. In our tests it moved some heavy elements' by next to nothing, and Bi's in Bi₂Se₃ by over half."], "caution": "The crystal's structure or ground state is in some doubt; see the notes after the results.", "structure": {"cell": {"a": 4.486, "c": 10.983}, "sites": [["La", "2a", 0, 0, 0], ["Ir", "4e", 0, 0, 0.386], ["Sn", "4d", 0, 0.5, 0.25]], "relaxed_in": "r²SCAN", "starting_structure": "a calculated one from the Alexandria database"}, "values": {"sites": {"Ir": {"isomer_shift_mm_per_s": 0.75, "quadrupole_splitting_mm_per_s": -0.98, "Vzz_1e21_V_per_m2": -6.38, "asymmetry": 0, "Vzz_axis": "along c (towards a neighbouring Ir)"}}}, "ground_state": {"method": "r²SCAN", "program": "dft", "energy_above_hull_meV_per_atom": 65, "magnetic_order": "none"}, "notes_on_the_results": {"notes": ["The parameters are for atoms at rest. Velocities are for the γ ray of 73 keV. The splitting has the sign of eQVzz, for the ground level's tabulated quadrupole moment Q of +751 mb (Stone, IAEA, INDC(NDS)-0833, 2021).", "At Ir, a coarser mesh of k-points changes the quadrupole splitting by 0.06 mm/s.", "By Löwdin's projections in the DFT code, Ir's d orbitals hold 8.12 electrons, and dxy + dx²−y² − (dxz + dyz)/2 − dz² is +0.08, with z along the axis of Vzz. These counts move charge from anions to cations, so they compare only between sites with like neighbours, and to about 0.03 electron. A positive imbalance makes Vzz more positive, but uneven p orbitals, which aren't counted, often outweigh it.", "The isomer shift is against Ir metal, from the density at the nucleus by a straight line that is fitted to the measured shifts of 7 sites. So few sites make the known error itself unsure, and five of them are complex ions, which we calculated in salts of our own choice.", "The remaining notes are on the crystal's structure and ground state.", "The crystal lies 65 meV per atom above another structure of this formula, one built by analogy with a form of LaIr₂Ge₂, in space group P4/nmm."]}, "run_times": {"this_property": ["r²SCAN single point with electric field gradients (5 atoms, 3,888 k-points): 86 s on 4 vCPUs (Intel Xeon).", "r²SCAN single point with electric field gradients on a coarser k-mesh as a check (5 atoms, 1,600 k-points): 15 s on 4 vCPUs (Intel Xeon).", "r²SCAN single point (5 atoms, 864 k-points): 37 s on 4 vCPUs (Intel Xeon).", "Together these used 9.2 vCPU-minutes."]}}